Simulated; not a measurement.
{"formula": "KTlHgCl4", "space_group": "P2_1/m", "property": "electric field gradients and quadrupole couplings", "method": {"name": "r²SCAN+rVV10", "program": "dft", "known_error": "These runs use's own PAW data, which differ from the ground state's."}, "notes": ["The gradients are for atoms at rest. Vzz is the tensor's principal value of largest size. A coupling is the size of eQVzz/h, for the isotope's tabulated quadrupole moment Q (Stone, IAEA, INDC(NDS)-0833, 2021). A site's number counts its element's sites in the structure's order.", "Spin–orbit coupling is left out, which can move the gradients at and beside Tl and Hg. In our tests it moved some heavy elements' by next to nothing, and Bi's in Bi₂Se₃ by over half.", "We haven't compared a gradient at Tl and Hg with measurement, so the known error doesn't cover it.", "The remaining notes are on the crystal's structure and ground state.", "Without spin–orbit coupling, the gap in r²SCAN+rVV10 of a halide of Tl or Pb is typically about 10% too narrow."], "caution": "Some of these results are doubtful; see the notes after them.", "structure": {"cell": {"a": 7.294, "b": 6.996, "c": 8.583, "beta": 108.2}, "sites": [["K", "2e", 0.2238, 0.25, 0.061], ["Tl", "2e", 0.2446, 0.25, 0.5588], ["Hg", "2e", 0.7571, 0.25, 0.1989], ["Cl", "2e", 0.5612, 0.25, 0.9031], ["Cl", "2e", 0.5707, 0.25, 0.3929], ["Cl", "4f", -0.0106, 0.011, 0.7483]], "relaxed_in": "r²SCAN+rVV10", "starting_structure": "a calculated one from the Alexandria database"}, "values": {"sites": {"K": {"Vzz_1e21_V_per_m2": -1.02, "asymmetry": 0.73, "isotope": "39K", "quadrupole_coupling_size_MHz": 1.49, "highest_NQR_line_MHz": 0.808}, "Tl": {"Vzz_1e21_V_per_m2": -5.12, "asymmetry": 0.88}, "Hg": {"Vzz_1e21_V_per_m2": 11.8, "asymmetry": 0.55, "Vzz_axis": "along b", "isotope": "201Hg", "quadrupole_coupling_size_MHz": 110, "highest_NQR_line_MHz": 57.7}, "Cl1": {"Vzz_1e21_V_per_m2": 15.5, "asymmetry": 0.05, "isotope": "35Cl", "quadrupole_coupling_size_MHz": 30.6, "highest_NQR_line_MHz": 15.3}, "Cl2": {"Vzz_1e21_V_per_m2": 17.2, "asymmetry": 0.06, "isotope": "35Cl", "quadrupole_coupling_size_MHz": 34.1, "highest_NQR_line_MHz": 17.0}, "Cl3": {"Vzz_1e21_V_per_m2": 10.3, "asymmetry": 0.1, "isotope": "35Cl", "quadrupole_coupling_size_MHz": 20.4, "highest_NQR_line_MHz": 10.2}}}, "ground_state": {"method": "r²SCAN+rVV10", "program": "dft", "energy_above_hull_meV_per_atom": 50, "magnetic_order": "none"}, "notes_on_the_results": {"notes": ["Where the asymmetry is near 1, Vzz's sign and axis say little."]}, "run_times": {"this_property": ["r²SCAN+rVV10 single point with electric field gradients (14 atoms, 96 k-points): 75 s on 4 vCPUs (Intel Xeon)."]}}